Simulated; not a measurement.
{"formula": "AgPbOBr", "space_group": "P4/nmm", "property": "band gap under pressure", "method": {"name": "r²SCAN+rVV10, from cells of slightly less and more volume with the shape and atoms relaxed, at 0 K", "program": "dft", "known_error": "In our tests of r²SCAN on nine mostly stiff crystals without moments, the gap's dE/d ln V was on average 1.0 eV from the measured one and its dE/dP 7 meV per GPa, though a soft crystal's error per GPa can be many times that."}, "notes": ["Its molecules, chains or layers are only weakly bound to one another, so the modulus, and any slope per GPa, is rough.", "The slopes leave out spin–orbit coupling, which can change them.", "The remaining notes are on the crystal's structure and ground state.", "r²SCAN+rVV10 puts Cu's and Ag's filled d levels too high, so such a compound's gap is typically 0.8 to 1.5 eV too narrow, and can close."], "caution": "Some of these results are doubtful; see the notes after them.", "structure": {"origin_choice": 2, "cell": {"a": 3.914, "c": 13.8}, "sites": [["Ag", "2c", 0.25, 0.25, 0.4228], ["Pb", "2c", 0.25, 0.25, 0.9118], ["O", "2a", 0.75, 0.25, 0], ["Br", "2c", 0.25, 0.25, 0.6247]], "relaxed_in": "r²SCAN+rVV10", "starting_structure": "a calculated one from the Materials Project"}, "values": {"gap_slope_with_pressure_meV_per_GPa": -1.8, "gap_slope_with_log_volume_eV": 0.03, "least_direct_gap_slope_with_log_volume_eV": 0.03, "hydrostatic_bulk_modulus_GPa": 16.3}, "ground_state": {"method": "r²SCAN+rVV10", "program": "dft", "energy_above_hull_meV_per_atom": 86, "band_gap_eV": 0.68, "band_gap_with_spin_orbit_eV": 0.76, "magnetic_order": "none"}, "notes_on_the_results": {"notes": ["With 2% less and more volume (steps of 0.02 in ln V), and the shape and atoms relaxed, the pressure changes by +0.37 and −0.28 GPa, which is a bulk modulus of 16.3 GPa. Each 1% of volume changes a by 0.10% and c by 0.81%.", "The r²SCAN+rVV10 gap changes by −1 meV when squeezed and by +1 meV when stretched, so dE/d ln V is 0.03 eV and dE/dP is −1.8 meV per GPa.", "The gap stays direct, so the least direct gap has nearly the same slope.", "Its elastic constants didn't settle whether the structure is mechanically stable, and these results are for it with its symmetry kept.", "A slope of under 1 eV in the volume is within the method's error, so even its sign is unsure."]}, "run_times": {"this_property": ["r²SCAN+rVV10 relaxation in a fixed cell, 7 runs (8 atoms, 196 k-points): from 8 s (1 step) to 13 s (5 steps) on 16 vCPUs (AMD EPYC), summing to 70 s.", "r²SCAN+rVV10 single point with band energies, 3 runs (8 atoms, 128 k-points): from 10 s (bands at 24 k-points) to 13 s (bands at 38 k-points) on 4 vCPUs (AMD EPYC), summing to 33 s.", "Together these used 21 vCPU-minutes."]}}